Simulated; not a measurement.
{"formula": "Zr2TiNi3PdAs4", "space_group": "Pm", "property": "relaxed structure and formation energy", "method": {"name": "r²SCAN", "program": "dft", "known_error": "On compounds other than oxides and halides in our tests, it missed measured formation enthalpies by 0.06 eV per atom and volumes by 1.6% on average. Its competing phases and elements may have used any of our builds. Put on one zero, their energies agreed within 0.13 meV per atom in nine of ten, but about one magnetic run in fifty ended in another state."}, "notes": ["A learned potential took the relaxation's first steps, and DFT finished it. No distortion of lower symmetry was looked for, except any that an order of spins or orbitals brings, so the crystal may be unstable against one.", "The hull is built from a list of measured and predicted phases of these elements, in the same method. Most of those were relaxed by a learned potential and then loosely by DFT, which in a few left the potential's cell as it was.", "In our tests the cohesive energies of 22 transition metals missed by 0.4 eV per atom on average, and a compound carries its elements' errors in proportion.", "The states at the Fermi level are averaged over about 0.1 eV.", "A label such as Zr1 counts that element's sites, in the structure's order.", "The formation energy is relative to ω-Zr (lower in r²SCAN than its usual form), ω-Ti (lower in r²SCAN than its usual form), ferromagnetic fcc Ni, fcc Pd (ferromagnetic in r²SCAN, unlike the real metal; the moments lower that metal by about 10 meV per Pd atom) and black As (not its usual form).", "Our list of phases has no other structure of this formula, so none was compared."], "values": {"formation_energy_eV_per_atom": -0.806, "energy_above_hull_meV_per_atom": 56, "cohesive_energy_eV_per_atom": 4.95, "band_gap_eV": 0.0, "states_at_fermi_level_per_eV_per_atom": 0.21, "unenhanced_sommerfeld_coefficient_mJ_per_K2_per_mol_of_atoms": 0.5, "density_g_per_cm3": 7.6, "volume_Å3_per_atom": 16.13, "magnetic_order": "none", "dimensions_of_bonding": 3, "is_polar": true, "nearest_neighbours_Å": {"Ni–As": 2.3, "Pd–As": 2.54, "Zr–As": 2.66, "Ti–As": 2.67}, "neighbours": {"Zr1": "5 As (2 at 2.66, 1 at 2.67 and 2 at 2.82 Å), 4 Ni (1 at 2.83, 2 at 2.94 and 1 at 3.15 Å), 2 Pd at 2.97 Å and 2 Zr at 3.36 and 3.45 Å [1 more As at 3.73 Å]", "Zr2": "5 As (1 at 2.74, 2 at 2.77 and 2 at 2.84 Å), 4 Ni (1 at 2.85, 2 at 2.92 and 1 at 3.09 Å), 2 Pd at 2.92 Å, 2 Ti at 3.29 Å and 2 Zr at 3.36 and 3.45 Å", "Ti": "5 As (2 at 2.67, 1 at 2.68 and 2 at 2.72 Å), 5 Ni (2 at 2.77, 1 at 2.96 and 2 at 3.13 Å), 1 Pd at 2.78 Å and 2 Zr at 3.29 Å [1 more As at 3.49 Å]", "Ni1": "4 As (1 at 2.35, 2 at 2.40 and 1 at 2.57 Å), 2 Pd at 2.70 Å, 2 Ti at 2.77 Å and 2 Zr at 2.85 and 3.15 Å [NiAs₄ tetrahedron, angles 99 to 117°]", "Ni2": "4 As (3 at 2.30 and 1 at 2.41 Å), 2 Ni at 2.75 Å, 2 Zr at 2.83 and 3.09 Å and 2 Ti at 3.13 Å [NiAs₄ tetrahedron, angles 95 to 113°]", "Ni3": "4 As (2 at 2.41, 1 at 2.49 and 1 at 2.55 Å), 2 Ni at 2.75 Å, 4 Zr (2 at 2.92 and 2 at 2.94 Å) and 1 Ti at 2.96 Å", "Pd": "4 As (2 at 2.54, 1 at 2.56 and 1 at 2.57 Å), 2 Ni at 2.70 Å, 1 Ti at 2.78 Å and 4 Zr (2 at 2.92 and 2 at 2.97 Å) [PdAs₄ tetrahedron, angles 96 to 117°]", "As1": "4 Ni (1 at 2.35 and 3 at 2.41 Å), 2 Ti at 2.67 Å and 1 Zr at 2.74 Å", "As2": "2 Ni at 2.30 and 2.57 Å, 2 Pd at 2.54 Å, 1 Zr at 2.67 Å and 2 Ti at 2.72 Å", "As3": "3 Ni (2 at 2.40 and 1 at 2.55 Å), 1 Pd at 2.56 Å and 4 Zr (2 at 2.66 and 2 at 2.84 Å)", "As4": "3 Ni (2 at 2.30 and 1 at 2.49 Å), 1 Pd at 2.57 Å, 1 Ti at 2.68 Å and 4 Zr (2 at 2.77 and 2 at 2.82 Å)"}, "shortest_distances_of_other_pairs_Å": {"Ti–Ti": 3.79, "Pd–Pd": 3.79}, "lowest_mixture_of_other_formulas": [{"formula": "Zr2Ni3As3", "space_group": "Pnma", "share_of_atoms": 0.367, "formation_energy_eV_per_atom": -0.861, "structure_is_from": "OQMD"}, {"formula": "Ti3Ni4As4", "space_group": "Pm", "share_of_atoms": 0.333, "formation_energy_eV_per_atom": -0.76, "structure_is_from": "OQMD"}, {"formula": "Zr3Pd4As4", "space_group": "Pm", "share_of_atoms": 0.212, "formation_energy_eV_per_atom": -0.934, "structure_is_from": "OQMD"}, {"formula": "Zr2NiAs2", "space_group": "P6_3/mmc", "share_of_atoms": 0.069, "formation_energy_eV_per_atom": -1.142, "structure_is_from": "the Materials Project"}, {"formula": "ZrPd3", "space_group": "P6_3/mmc", "share_of_atoms": 0.018, "formation_energy_eV_per_atom": -0.847, "structure_is_from": "the Materials Project"}], "energy_above_that_mixture_meV_per_atom": 56}, "structure": {"cell": {"a": 6.458, "b": 3.791, "c": 7.25, "beta": 90.81}, "sites": [["Zr", "1a", 0, 0, 0], ["Zr", "1a", 0.4948, 0, 0.1479], ["Ti", "1b", 0.5485, 0.5, 0.5159], ["Ni", "1a", 0.4043, 0, 0.7616], ["Ni", "1a", 0.8999, 0, 0.3791], ["Ni", "1b", 0.1795, 0.5, 0.2685], ["Pd", "1b", 0.6682, 0.5, 0.886], ["As", "1a", 0.2633, 0, 0.461], ["As", "1a", 0.7895, 0, 0.6798], ["As", "1b", 0.2756, 0.5, 0.9284], ["As", "1b", 0.7968, 0.5, 0.2225]], "relaxed_in": "r²SCAN", "before_relaxation": {"source": "a calculated one from the Open Quantum Materials Database", "space_group": "Pm", "cell": {"a": 6.438, "b": 3.807, "c": 7.335, "beta": 91.06}, "sites": [["Zr", "1a", 0, 0, 0], ["Zr", "1a", 0.4933, 0, 0.1407], ["Ti", "1b", 0.5538, 0.5, 0.507], ["Ni", "1a", 0.4038, 0, 0.7529], ["Ni", "1a", 0.8924, 0, 0.3775], ["Ni", "1b", 0.1783, 0.5, 0.2639], ["Pd", "1b", 0.6678, 0.5, 0.8757], ["As", "1a", 0.265, 0, 0.4536], ["As", "1a", 0.7985, 0, 0.6774], ["As", "1b", 0.2739, 0.5, 0.9196], ["As", "1b", 0.7948, 0.5, 0.2144]]}}, "notes_on_the_results": {"notes": ["Through its 5 As, Zr1 shares edges with 4 Zr, 4 Ni and 2 Pd, and corners with 4 Zr (Zr–As–Zr 133 to 134°), 4 Ti, 6 Ni and 2 Pd. Through its 5 As, Zr2 shares edges with 4 Zr, 2 Ti, 4 Ni and 2 Pd, and corners with 4 Zr (Zr–As–Zr 133 to 134°) and 8 Ni. Through its 5 As, Ti shares edges with 2 Zr, 2 Ti, 5 Ni and 1 Pd, and corners with 4 Zr, 5 Ni and 3 Pd. Through its 4 As, Ni1 shares edges with 2 Zr, 2 Ti and 2 Pd, and corners with 6 Zr and 8 Ni (Ni–As–Ni 104 to 128°). Through its 4 As, Ni2 shares edges with 2 Zr, 2 Ti and 2 Ni, and corners with 6 Zr, 2 Ti, 4 Ni (Ni–As–Ni 111 to 126°) and 4 Pd. Through its 4 As, Ni3 shares edges with 4 Zr, 1 Ti and 2 Ni, and corners with 2 Zr, 3 Ti, 6 Ni (Ni–As–Ni 104 to 128°) and 2 Pd. Through its 4 As, Pd shares edges with 4 Zr, 1 Ti and 2 Ni, and corners with 2 Zr, 3 Ti, 6 Ni and 2 Pd (Pd–As–Pd 96°).", "No lower state came from starting with parallel or opposed spins."]}, "run_times": {"relaxation_and_ground_state": ["The learned potential PET-OMat, first guess at the structure, which DFT may not use (11 atoms): 8 s on 4 vCPUs (Intel Xeon).", "r²SCAN single point, 4 runs (11 atoms): from 32 s to 38 s (both of those: 192 k-points, light settings) on 4 vCPUs (Intel Xeon), summing to 2.4 min.", "r²SCAN single point, 8 runs: from 14 s (11 atoms, 192 k-points, spin-polarised, light settings) to 51 s (22 atoms, 96 k-points, spin-polarised, light settings) on 16 vCPUs (Intel Xeon), summing to 4.5 min.", "r²SCAN relaxation (11 atoms, 210 k-points, 6 steps): 23 s on 16 vCPUs (Intel Xeon).", "r²SCAN single point with band energies, 3 runs (11 atoms, 252 k-points): from 28 s (bands at 60 k-points) to 93 s (bands at 1,147 k-points) on 16 vCPUs (Intel Xeon), summing to 2.7 min.", "r²SCAN single point with band energies (11 atoms, 252 k-points, bands at 20 k-points): 28 s on 4 vCPUs (AMD EPYC).", "Together these used 2.2 vCPU-hours."]}}